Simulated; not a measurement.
{"formula": "Ca2ZnBi2", "space_group": "Cmc2_1", "property": "piezoelectric response", "method": {"name": "r²SCAN+rVV10, from the Berry phases and stresses of strained cells, the Born charges and the vibrations at Γ, at 0 K, with the response to a field in r²SCAN", "program": "dft", "known_error": "In our tests of r²SCAN on three crystals like wurtzite, d₃₃ was 2 to 20% from the measured one, and a soft crystal's coefficients, or those whose electrons' and atoms' parts largely cancel, can be much further off."}, "notes": ["The coefficients are the independent ones of one domain, in Voigt's notation, with x along a and y in the plane of a and b. e is for a held strain, and d for a free crystal. Both change sign in the inverted crystal.", "The remaining notes are on the crystal's structure and ground state.", "Without spin–orbit coupling, the gap in r²SCAN+rVV10 of a compound of Pb, Bi or Po can be far wider than the real one, as it is in PbTe and Bi₂Te₃.", "With spin–orbit coupling a gap in r²SCAN+rVV10 is usually too narrow, so it needn't be nearer the real one than the gap without."], "caution": "Some of these results are doubtful; see the notes after them.", "values": {"largest_longitudinal_e_C_per_m2": 1.57, "largest_longitudinal_d_pC_per_N": 74.3, "largest_shear_d_pC_per_N": 79.7, "size_of_hydrostatic_d_pC_per_N": 31.8, "largest_longitudinal_g_mV_m_per_N": 190, "largest_thickness_coupling_k2_percent": 22.2, "largest_shear_thickness_coupling_k2_percent": 25.6, "largest_clamped_film_e31f_C_per_m2": 1.75, "largest_harvesting_figure_GPa": 9.7, "e_C_per_m2": {"e15": -0.06, "e24": -0.18, "e31": -0.38, "e32": -0.75, "e33": 1.57}, "d_pC_per_N": {"d15": -1.9, "d24": -12.6, "d31": -16.5, "d32": -26.0, "d33": 74.3}, "elastic_constants_GPa": {"C11": 93.3, "C12": 33.0, "C13": 27.1, "C22": 71.7, "C23": 22.3, "C33": 35.0, "C44": 14.6, "C55": 30.3, "C66": 37.3}}, "structure": {"cell": {"a": 4.629, "b": 17.256, "c": 7.296}, "sites": [["Ca", "4a", 0, 0.0162, 0], ["Ca", "4a", 0, 0.2028, 0.3004], ["Zn", "4a", 0, 0.4094, 0.1629], ["Bi", "4a", 0, 0.1697, 0.7613], ["Bi", "4a", 0, 0.429, 0.7758]], "relaxed_in": "r²SCAN+rVV10", "starting_structure": "a calculated one, made by putting other elements into a structure from the Materials Project or the Crystallography Open Database and relaxing it with the learned potential PET-OMat"}, "ground_state": {"method": "r²SCAN+rVV10", "program": "dft", "energy_above_hull_meV_per_atom": 8, "magnetic_order": "none"}, "notes_on_the_results": {"notes": ["The longitudinal e is largest in size along c, at +1.57 C/m². Of that, +0.37 comes from the electrons with the atoms held, and +1.20 from the atoms' shifts, to which the vibration at 64 cm⁻¹ (85% Ca and 14% Bi, by kinetic energy) gives +1.36.", "A plate's most nearly longitudinal thickness vibration has a coupling k² of up to 22.2%, with the plate's normal along c. Along it, the static permittivity with the cell held is 27.9, and the stiffness against stretching is 35 GPa. A shear thickness vibration's k² is up to 25.6%, with the normal along (x, y, z) = (0.00, 0.55, 0.84). Its motion is along (x, y, z) = (0.00, 0.72, −0.70), with an e of 1.03 C/m² in size and a stiffness at zero field of 13.4 GPa. The static permittivity along that normal is 26.1.", "In a film that its substrate holds in the plane, the transverse coefficient e₃₁,f, which is the charge on its faces for a stretch in the plane, is up to 1.75 C/m² in size, with the film's normal along c. With that normal, e₃₁,f is −1.75 C/m² for a stretch along (x, y, z) = (0.00, 1.00, 0.00), against −1.60 for one across that. Of the −1.75, −0.33 comes from the electrons with the atoms held, and −1.42 from the atoms' shifts, to which the vibration at 64 cm⁻¹ (85% Ca and 14% Bi, by kinetic energy) gives −1.37. The harvesting figure e₃₁,f²/ε is up to 9.7 GPa, with the normal along c, where the film's relative permittivity is 35.9.", "In size, the largest longitudinal d is 74.3 pC/N, along c. The largest voltage coefficient g of a plate with electrodes on its faces, which is d over the free crystal's permittivity, both along its normal, is 190 mV m/N, along c. The largest shear coefficient of any cut is 79.7 pC/N in size, with the field along (x, y, z) = (0.00, 0.56, 0.83), and the shear in a plane that contains the field. The hydrostatic coefficient, which is the polarisation that an equal pressure on all sides gives, is 31.8 pC/N in size. For a field along the polar axis, in whichever sense gives the larger result, the least of the three principal strain coefficients is −26.0 pC/N.", "A run warned that its k-mesh is coarse for the Berry phase, since the states at two neighbouring points overlap by only 0.76. So e and the figures that follow from it may be off, by an amount that we haven't tested.", "Spin–orbit coupling closes the gap in r²SCAN+rVV10, so these values, which leave it out, may be far off.", "The remaining notes are on the crystal's structure and ground state.", "Spin–orbit coupling takes the ground state's density of states at the Fermi level from 0.00 to 0.02 per eV per atom."]}, "run_times": {"this_property": ["r²SCAN+rVV10 finite-difference Γ-point phonons with their ground state (10 atoms, 160 k-points): 3.3 min on 16 vCPUs (AMD EPYC).", "r²SCAN DFPT permittivity and Born charges with their ground state (10 atoms, 160 k-points, 1,170-point k-mesh for the density and further k-points of its own for the field's response): 3.5 min on 16 vCPUs (AMD EPYC).", "r²SCAN+rVV10 single point with Berry-phase polarisation, 7 runs (10 atoms, 700 k-points): 28 to 48 s each on 16 vCPUs (AMD EPYC), summing to 4.9 min.", "Together these used 3.1 vCPU-hours."]}}